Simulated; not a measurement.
{"formula": "CoNb2O6", "space_group": "Pbcn", "property": "surface energy and band edges", "of": {"face": "(0 1 0)", "termination": "6 O, with Co at 0.24 Å beneath it as cut"}, "method": {"name": "r²SCAN+U (U = 2.3 eV on Co) on a slab, with HSE06 for the band edges that are marked so", "program": "dft", "known_error": "Magnets with a gap are untested, and on ten faces of other crystals ionisation energies were on average 0.8 eV too low in r²SCAN and 0.4 eV off in HSE06, and up to 1.7 and 1.1 too low. No slab in those tests had a U."}, "notes": ["The slab was started in the crystal's magnetic order, and no other was tried at the face.", "The moments are sizes, for each element's outermost atoms, however deep those lie. Each is within a sphere whose radius is about 0.4 of its atom's shortest bond, so a change in that bond at the face changes the value by that alone.", "The cut breaks 11.2 Nb–O (2.08 to 2.30 Å) and 5.6 Co–O (2.10 Å) bonds per nm², for the two new faces together.", "The slab is bare and stoichiometric. A learned potential (PET-OMat) chose its cut and starting positions, from which r²SCAN+U relaxed it, with its middle held. A reconstruction may have been missed.", "The remaining notes are on the crystal's structure and ground state.", "In our tests on oxides, the gap in r²SCAN with a U missed measured ones by 0.5 eV on average, and was about as often too wide as too narrow.", "r²SCAN+U can choose the wrong magnetic order, or give one to a crystal that really has none."], "caution": "Some of these results are doubtful; see the notes after them.", "values": {"surface_energy_J_per_m2": 0.98, "ionisation_energy_eV": 7.5, "electron_affinity_eV": 4.62, "ionisation_energy_hse06_eV": 7.96, "electron_affinity_hse06_eV": 4.32, "gap_at_face_eV": 2.88, "tensile_surface_stress_averaged_over_directions_N_per_m": -0.2, "outer_atoms_move_out_from_slab_middle_A": {"O": {"least": 0.01, "greatest": 0.81}}, "moment_within_spheres_of_topmost_atoms_μB": {"Co": 2.52}, "their_moment_within_spheres_in_the_crystal_μB": {"Co": 2.61}}, "structure": {"cell": {"a": 14.157, "b": 5.744, "c": 5.046}, "sites": [["Co", "4c", 0, 0.1588, 0.25], ["Nb", "8d", 0.1598, 0.3188, 0.7482], ["O", "8d", 0.0789, 0.1188, 0.907], ["O", "8d", 0.0958, 0.3947, 0.425], ["O", "8d", 0.2445, 0.3753, 0.0773]], "relaxed_in": "r²SCAN+U (U = 2.3 eV on Co)", "starting_structure": "a measured one from the Crystallography Open Database", "slab": {"atoms": 108, "thickness_A": 17.2, "surface_cell": {"a": 5.05, "b": 14.16, "gamma": 90.0}}}, "ground_state": {"method": "r²SCAN+U", "program": "dft", "energy_above_hull_meV_per_atom": 0, "magnetic_order": "ferromagnetic", "kind_of_order_is_decided_in_this_method": false}, "notes_on_the_results": {"notes": ["Relaxing moves O atoms by up to 1.5 Å, so the values are of a face that has rearranged, and may no longer end as it was cut.", "In HSE06 the crystal and the slab may have their open shells in different states, so its band edges are less sure.", "In the slab's middle, the orbitals that have a U started from the crystal's own filling. Near its faces they went on from a thinner slab's, which had started from that too. The free atoms were slightly shaken. Some or all of the outer Co ions ended in another filling than the crystal's. The outer ions' other fillings weren't searched, and one may lie lower.", "The remaining notes are on the crystal's structure and ground state.", "The magnetic order is undecided, since the lowest states are too close to rank with confidence.", "The gap depends on the order: in r²SCAN+U and on the same k-points, another state, with opposed spins and no net moment, has a gap that is 0.14 eV wider."]}, "run_times": {"this_property": ["The learned potential PET-OMat, first guess at the structure, which DFT may not use (36 atoms): 10 s on 4 vCPUs (Intel Xeon).", "The learned potential PET-OMat, screening and relaxations of candidate slabs, 5 runs: from 2.0 min (at most 96 atoms, 1 face) to 18 min (at most 200 atoms, 10 faces) on 16 vCPUs (AMD EPYC), summing to 32 min.", "r²SCAN+U relaxation in a fixed cell, 9 runs (spin-polarised): from 57 s (36 atoms, 40 k-points, 7 steps) to 9.7 min (108 atoms, 8 k-points, cell with vacuum, 7 steps) on 16 vCPUs (AMD EPYC), summing to 40 min.", "r²SCAN+U single point, 12 runs (spin-polarised): from 15 s (36 atoms, 40 k-points) to 2.2 min (108 atoms, 8 k-points, cell with vacuum) on 16 vCPUs (AMD EPYC), summing to 12 min.", "r²SCAN+U single point with band energies, 3 runs (spin-polarised, cell with vacuum): from 4.7 min (72 atoms, 16 k-points, bands at 38 k-points) to 6.4 min (108 atoms, 8 k-points, bands at 22 k-points) on 16 vCPUs (AMD EPYC), summing to 17 min.", "r²SCAN+U single point with band energies (36 atoms, 18 k-points, bands at 1 k-point, spin-polarised): 34 s on 4 vCPUs (AMD EPYC).", "HSE06 single point with band energies (36 atoms, 18 k-points, bands at 3 k-points, spin-polarised): 51 s on 16 vCPUs (AMD EPYC).", "HSE06 single point, 2 runs (spin-polarised, cell with vacuum): 74 min (36 atoms, 9 k-points) and 4.5 h (72 atoms, 3 k-points) on 16 vCPUs (AMD EPYC).", "HSE06 single point (72 atoms, 3 k-points, spin-polarised, cell with vacuum): 80 min on 32 vCPUs (Intel Xeon).", "Together these used 161 vCPU-hours.", "These runs were for 3 cuts of its faces together."]}}